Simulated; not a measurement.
{"formula": "Ni5GaAs", "space_group": "P4/mmm", "property": "band gap", "method": {"name": "HSE06, without phonons or spin–orbit coupling", "program": "dft", "known_error": "In our tests HSE06 closed several narrow gaps, of up to 0.3 eV, and an optical one of 0.75 eV. A zero can also be false where the real crystal has a lower symmetry."}, "values": {"band_gap_eV": 0.0}, "structure": {"cell": {"a": 3.627, "c": 6.332}, "sites": [["Ni", "1a", 0, 0, 0], ["Ni", "4i", 0, 0.5, 0.2712], ["Ga", "1c", 0.5, 0.5, 0], ["As", "1b", 0, 0, 0.5]], "relaxed_in": "r²SCAN", "starting_structure": "a calculated one, made by putting other elements into a structure from the Materials Project or the Crystallography Open Database and relaxing it with the learned potential PET-OMat"}, "ground_state": {"method": "r²SCAN", "program": "dft", "energy_above_hull_meV_per_atom": 0, "band_gap_eV": 0.0, "magnetic_order": "none"}, "run_times": {"this_property": ["HSE06 single point with band energies (7 atoms, 216 k-points, bands at 6 k-points): 20 s on 16 vCPUs (AMD EPYC)."]}}